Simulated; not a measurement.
{"film": "amorphous InGaZnO₄ of low density (4.75 g/cm³)", "defect": "an oxygen vacancy", "method": "Plane-wave PAW DFT in VASP 6.6.1, with the potentials In_d, Ga_d_GW, Zn, O and H, at 450 eV, in a periodic amorphous cell of about 72 metal atoms, made self-consistent at the one k-point (¼, ¼, ¼). Each run begins with a rough one in PBEsol, which in a charged cell gives a BRMIX warning, as it starts from neutral atoms. Every run is a single point at a structure that r²SCAN relaxed in our DFT code, in a cell that a learned potential had quenched. A defect's structure is a minimum from a search about one site. It needn't be the lowest there, nor its charge the stable one. The cell has one defect for about 100 O, and a uniform background cancels any charge. Its O are matched to the perfect film's by the least movement, which also names any vacant site, and a distance from the defect is from the nearest of that site and its H. r²SCAN and LAK are meta-GGAs, and HSE06 is a screened hybrid. A shift is a core electron's binding energy, as XPS sees it, less its element's mean in the perfect cell. An initial-state shift has no hole, and is that of the depth of r²SCAN's 1s level, for the metals too. A shift with the hole comes from the cost in total energy of taking an electron from one atom's O 1s, In 3d, Ga 2p or Zn 2p shell and out of the cell, while the valence electrons relax, without spin, and the atoms and the other core electrons are held. That cost less the 1s level's depth is set against its mean over eight O, or two atoms of that metal, drawn at random from the perfect cell, and the difference is added to the initial-state shift. A defect's cell is aligned with the perfect one on the levels of the half of the atoms that lie furthest from the defect. The atoms described are any hydroxyl's O, the nearest metal to any H on metal and, where electrons are trapped, the nearby metal or pair of metals whose spheres gain most s electrons in r²SCAN. Beside an H, those must also match the metals that hold the electrons in our DFT code. If that leaves no O or no metal, the most changed one is added, which is that within 4 Å whose 1s level the defect moves most, up or down. In, Ga and Zn count as bonded to O within 2.65, 2.35 and 2.5 Å, and to H within 2.45, 2.2 and 2.25, and H to O within 1.3.", "film's_making": "The film is modelled by 8 cubic, periodic and stoichiometric cells of 168 atoms, with no surface and no hydrogen of their own. A learned potential cooled each from a melt, at 10 K/ps from 1,900 to 700 K, in a swollen box that it then released, which left it less dense, with wider voids. r²SCAN relaxed the cells to zero pressure, though a cube keeps a shear stress of about 1 GPa, and aged them: it put a vacancy (neutral, and +2) or a proton at each O, or a hydride beside each metal atom, relaxed, undid that and relaxed again, and kept any form that was over 0.04 eV lower with no O–O or metal–metal bond. A wider search can still find lower ones. A sputtered or ALD film isn't made so, and its structure may differ.", "known_errors": "An initial-state shift can have the wrong sign beside a defect: in our first 450 or so defects, r²SCAN's hole added 0.4 to 1.0 eV at a hydroxyl, and took 0.3 to 1.0 eV from a metal with trapped electrons, 0.2 ± 0.1 from a hydride's metal and 0.1 ± 0.2 from an O beside a vacancy. Beside a charged defect that was alone, with no free carriers, the shifts would be roughly 0.2 eV higher for each positive charge and lower for each negative one, which can be 100% of them, and that isn't added. The few drawn atoms leave the zero of the shifts with a hole unsure by about 0.04 eV, or 8% of a shift of 0.5 eV. In five defects' cells, a cutoff of 600 eV or four k-points moved r²SCAN's shifts by at most 0.01 eV, or 2% of their mean size. Between gases, such shifts were within about 5% of those of PySCF with all electrons, though each metal had only two or three gases. No larger cell was tried, and no second code has repeated a film.", "lab_check": "Against hydroxyls' measured O 1s shifts in eight crystalline hydroxides and oxyhydroxides, r²SCAN's were 14% (0.16 eV) off on average, mostly too small, which passes our bar of 25%. LAK's and HSE06's were 12% off. In amorphous InGaZnO₄, ZnGa₂O₄ and ZnAl₂O₄, seven separations of O 1s from a metal's line, less the same in that metal's own oxide, were 92% (0.23 eV) off in r²SCAN, which misses that bar, though the sources themselves scatter by 0.1 to 0.3 eV. The shifts of metal–metal bonds in GaSe and InSe had the right sign and were 33% too small, but are too few for a test. No shift at a vacancy or a hydride was checked.", "series": "XPS shifts: oxygen vacancies in amorphous InGaZnO₄ of low density (4.75 g/cm³)", "cell": {"name": "cell 7, site 149", "atoms_with_no_defect": "In24 Ga24 Zn24 O96", "side_Å": 13.74, "film's_density_g/cm³": 4.75}, "charge": "0", "metals_about_the_vacant_site_in_the_perfect_film": "InGaZn", "atoms_within_4_Å_of_the_defect_or_described_below,_by_their_numbers_in_this_cell,_xyz_in_Å": "the vacant site: 0.00 0.00 0.00; In 15: -0.35 -1.13 -1.12; Ga 28: 0.08 1.67 -0.36; Zn 57: -0.47 -0.67 1.64; O 88: 1.74 1.86 0.23; O 121: 0.09 0.94 2.47; O 155: 0.24 -0.58 -3.05; O 98: 0.09 2.34 -2.07; O 142: -1.09 2.93 0.26; O 128: 0.03 -3.22 -0.63; O 117: -2.37 -1.15 2.01; O 160: 0.22 -2.31 2.55; O 104: -1.89 -1.85 -2.43; In 19: 1.87 2.15 2.29; Zn 69: 0.57 -3.76 1.18", "atoms": [{"line": "O 1s of atom 142", "is": "the most changed O within 4 Å", "neighbours_(and_how_many_O_each_metal_has)": "Ga at 1.83 Å (3 O), In at 2.03 Å (5 O), Zn at 2.10 Å (4 O)", "from_the_defect_Å": 3.14, "in_the_perfect_film": "Ga at 1.85 Å (4 O), In at 2.02 Å (5 O), Zn at 2.07 Å (4 O)", "moved_from_there_Å": 0.15, "initial-state_shift_in_r²SCAN_eV": -0.29, "of_which_the_change_from_the_perfect_film_eV": 0.24, "shift_with_the_hole_eV": {"r²SCAN": -0.46, "LAK": -0.47, "HSE06": -0.45}}, {"line": "In 3d of atom 15", "is": "a metal with a share of the trapped electrons", "neighbours": "O at 2.09, 2.15 and 2.18 Å; nearest metal Zn at 2.79 Å", "from_the_defect_Å": 1.62, "in_the_perfect_film": "O at 2.02, 2.03, 2.07 and 2.09 Å; nearest metal Ga at 3.07 Å", "moved_from_there_Å": 0.43, "s_electrons_gained_in_r²SCAN": 0.13, "initial-state_shift_in_r²SCAN_eV": 0.73, "of_which_the_change_from_the_perfect_film_eV": 0.29, "shift_with_the_hole_eV": {"r²SCAN": 0.16, "LAK": 0.23, "HSE06": 0.15}}, {"line": "Ga 2p of atom 28", "is": "a metal with a share of the trapped electrons", "neighbours": "O at 1.77, 1.83 and 1.84 Å; nearest metal Zn at 2.75 Å", "from_the_defect_Å": 1.71, "in_the_perfect_film": "O at 1.83, 1.84, 1.85 and 1.86 Å; nearest metal Zn at 2.73 Å", "moved_from_there_Å": 0.23, "s_electrons_gained_in_r²SCAN": 0.05, "initial-state_shift_in_r²SCAN_eV": 0.18, "of_which_the_change_from_the_perfect_film_eV": 0.54, "shift_with_the_hole_eV": {"r²SCAN": -0.34, "LAK": -0.35, "HSE06": -0.32}}], "other_atoms_within_4_Å": {"columns": "the atom (and its neighbours), its distance from the defect in Å, its initial-state shift in r²SCAN, and the change in that from the perfect film, in eV", "rows": ["Zn 57 (3 O, was 4 O) 1.83 0.69 0.85", "O 88 (InGaZn, was InGaZn2) 2.56 -0.44 -0.12", "O 121 (InGaZn) 2.65 -0.09 0.14", "O 155 (In3Ga) 3.12 -0.46 -0.16", "O 98 (InGaZn) 3.13 -0.26 0.22", "O 128 (InZn3) 3.28 0.53 -0.23", "O 117 (In3Zn) 3.31 0.04 0.04", "O 160 (In2Zn2) 3.45 0.25 -0.03", "O 104 (InGa2) 3.60 -0.04 -0.12", "In 19 (5 O) 3.65 -0.77 0.06", "Zn 69 (4 O) 3.98 0.07 -0.04"]}, "initial-state_shifts_in_r²SCAN_of_the_cell's_95_O": {"mean_change_from_the_perfect_film_of_the_9_within_4_Å_eV": 0.0, "greatest_eV": {"here": 0.78, "at_the_same_sites_in_the_perfect_film": 0.76}, "number_over_+0.8_eV": {"here": 0, "at_the_same_sites_in_the_perfect_film": 0}}, "mean_seconds_for_one_hole_on_16_vCPUs,_with_the_last_two_starting_from_r²SCAN's_orbitals": {"the start in PBEsol": 387, "r²SCAN": 439, "LAK": 522, "HSE06": 2703}, "run_times": ["r²SCAN ground state, with core levels and field gradients, in VASP, 2 runs (167 to 168 atoms): 829 to 931 s each on 16 vCPUs (AMD EPYC).", "single points with a core hole in r²SCAN, then LAK, then HSE06, in VASP, 3 runs (167 atoms): 2,684 to 4,880 s each on 16 vCPUs (AMD EPYC, Intel Xeon).", "LAK ground state, with core levels and field gradients, in VASP (167 atoms): 954 s on 16 vCPUs (AMD EPYC).", "HSE06 ground state, with core levels and field gradients, in VASP (167 atoms): 2,384 s on 16 vCPUs (AMD EPYC)."]}